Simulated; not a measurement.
{"formula": "LiIO3", "space_group": "P6_3", "property": "the electronic and static permittivities, Born charges and optical vibrations at Γ", "method": {"name": "the dielectric response, starting from the crystal as relaxed in PBE+D3", "program": "our DFT code", "run_in": "PBE+D3", "as_run": ["Our DFT code calculated the response to a field and the vibrations at Γ by perturbation theory in PBE+D3, for the relaxed crystal."], "by_quantity": ["birefringence: PBE+D3, of the electrons alone, at long wavelengths; in size", "refractive index: PBE+D3, of the electrons alone, at long wavelengths"], "in_general": "Perturbation theory gives the electronic permittivity and, except in most magnets, the Born charges. Where it can't take the ground state's functional, another stands in. Harmonic vibrations give the ions' part. Against measurements, r²SCAN's electronic permittivity was typically 5% off (HSE06's 2%), at worst 31% high or 66% low, and the top frequency 3%. Across 120 crystals, r²SCAN's static permittivity was typically 4% off below 20, and 21% above. Our DFT code gives the electrons' response and force constants. A repeat uses VASP. Our own scripts take slopes where runs give only forces or Berry phases, impose symmetry and sum rules, find the modes, and apply Gonze and Lee's formulas."}, "notes": ["Our DFT code calculated the response to a field and the vibrations at Γ by perturbation theory in PBE+D3, for the relaxed crystal."], "values": {"electronic_permittivity": 3.95, "static_permittivity": 8.8, "refractive_index": 1.986, "birefringence": 0.134, "lowest_optical_vibration_at_Γ_in_cm⁻¹": 108, "highest_vibration_at_Γ_without_the_longitudinal_shift_in_cm⁻¹": 770, "highest_vibration_at_Γ_with_the_longitudinal_shift_in_cm⁻¹": 793}, "structure": {"cell": {"a": 5.439, "c": 5.105}, "sites": [["Li", "2a", 0, 0, 0], ["I", "2b", "1/3", "2/3", 0.0688], ["O", "6c", 0.0785, 0.7396, 0.2389]], "relaxed_in": "PBE+D3", "starting_structure": "a measured one from the Crystallography Open Database"}, "notes_on_the_results": {"notes": ["Electronic permittivity ε∞, with the ions held: 4.12 in the plane of a and b and 3.59 along c, with a mean of 3.95. Well below the gap and above the vibrations, the mean gives a refractive index of 1.986, and the birefringence is 0.134, with the lower index for a field along c.", "Born charges in e, as means over directions: Li +1.32 (principal values +1.09, +1.44 and +1.44), I +3.76 (principal values +3.33, +3.98 and +3.98), O −1.69 (principal values −2.79, −1.38 and −0.91). For a shift and a field along c they are +1.09, +3.33 and −1.47.", "Static permittivity, with the ions free and the cell held: 9.51 in the plane of a and b and 7.35 along c, with a mean of 8.79. Of the 4.84 that the ions add to the mean, 1.38 comes from the vibration at 319 cm⁻¹ (kinetic energy 87% O), 1.32 from that at 342 cm⁻¹ (90% Li) and 0.97 from that at 340 cm⁻¹ (71% O, 17% Li and 12% I). The lowest vibration that adds 0.1 or more is at 180 cm⁻¹ (92% O), and adds 0.27. The polar vibrations' mean frequency, weighted by what each adds and taken over inverse squares, is 326 cm⁻¹. That leaves out those under 180 cm⁻¹, which together add only 0.09.", "Optical vibrations at Γ, without the longitudinal shift, run from 108 to 770 cm⁻¹, and number 27. The lowest one's kinetic energy is 69% I and 26% O, and the highest one's 93% O. With the field that a long polar wave brings, the highest frequency in any direction is 793 cm⁻¹, and that vibration's kinetic energy is 85% O and 13% I."]}, "run_times": {"this_calculation": ["Our DFT code, PBE+D3 DFPT Γ-point phonons, permittivity and Born charges with their ground state (10 atoms, 5×5×5 k-mesh): 42 s on 16 vCPUs (Intel Xeon)."]}}